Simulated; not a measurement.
{"formula": "PdCr2Se4", "space_group": "Fd-3m", "property": "electric field gradients and quadrupole couplings", "method": {"name": "r²SCAN", "program": "dft", "known_error": "In our tests on 74 crystals, none a known magnet or with a U, 83 quadrupole couplings lay typically 10% from the measured ones, but small ones can be far off, and in four salts with nearly degenerate d orbitals Fe's Mössbauer splittings were mostly 1.6 to 3 times too large."}, "notes": ["The gradients are for atoms at rest. Vzz is the tensor's principal value of largest size. A coupling is the size of eQVzz/h, for the isotope's tabulated quadrupole moment Q (Stone, IAEA, INDC(NDS)-0833, 2021).", "The gradients are those of the magnetic state, whose order, uneven filling of the orbitals or slight distortion can give a site a gradient or an asymmetry that the structure's symmetry forbids. Where it makes a site's atoms differ, the largest is given. An NQR line leaves out the hyperfine field of that order, which would split it.", "The remaining notes are on the crystal's structure and ground state.", "Without a U, r²SCAN can turn an insulating sulfide or selenide with moments into a metal, as r²SCAN did GaV₄S₈ in our tests, though most such metals had no gap in HSE06 either.", "r²SCAN can give a metal moments that are too large, or that the real one lacks, and can choose the wrong order."], "caution": "Some of these results are doubtful; see the notes after them.", "values": {"sites": {"Pd": {"Vzz_1e21_V_per_m2": 0.0}, "Cr": {"Vzz_1e21_V_per_m2": -0.83, "asymmetry": 0.0, "Vzz_axis": "along ⟨111⟩", "isotope": "53Cr", "quadrupole_coupling_size_MHz": 3.0, "highest_NQR_line_MHz": 1.5}, "Se": {"Vzz_1e21_V_per_m2": 8.77, "asymmetry": 0.0}}}, "structure": {"origin_choice": 2, "cell": {"a": 10.507}, "sites": [["Pd", "8a", 0.125, 0.125, 0.125], ["Cr", "16d", 0.5, 0.5, 0.5], ["Se", "32e", 0.2606, 0.2606, 0.2606]], "relaxed_in": "r²SCAN", "starting_structure": "a calculated one from the Alexandria database"}, "ground_state": {"method": "r²SCAN", "program": "dft", "energy_above_hull_meV_per_atom": 72, "magnetic_order": "ferrimagnetic"}, "notes_on_the_results": {"notes": ["Among the atoms of Cr, Vzz lies along 4 different directions.", "By Löwdin's projections, Cr's d orbitals hold 4.79 electrons, and dxy + dx²−y² − (dxz + dyz)/2 − dz² is −0.03, with z along the axis of Vzz. These counts move charge from anions to cations, so they compare only between sites with like neighbours, and to about 0.03 electron. A positive imbalance makes Vzz more positive, but uneven p orbitals, which aren't counted, often outweigh it.", "At Se, a coarser mesh of k-points may change the gradient by up to a quarter, or by 0.04 × 10²¹ V/m² where it is small."]}, "run_times": {"this_property": ["r²SCAN single point with electric field gradients, 2 runs (14 atoms, spin-polarised): 17 s (7×7×7 k-mesh) and 28 s (9×9×9 k-mesh) on 16 vCPUs (AMD EPYC).", "r²SCAN single point (14 atoms, 7×7×7 k-mesh, spin-polarised): 24 s on 16 vCPUs (AMD EPYC).", "Together these used 18 vCPU-minutes."]}}